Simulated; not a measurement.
{"formula": "ZrO2", "space_group": "Pca2_1", "property": "spontaneous polarisation and its reversal", "method": {"name": "r²SCAN, by the Berry phase along a path from a relaxed non-polar structure, at 0 K", "program": "The DFT code, with our own scripts for that structure, the path, the branch and the barrier", "known_error": "In our tests on 22 ferroelectric phases, the polarisation at 0 K was typically 28% from the one measured at finite temperature and usually too high, by half or more in all five with barriers under 5 meV per atom. At worst it was 6.6 times the measured one in SrBi₂Ta₂O₉ and 3.5 times in Sn₂P₂S₆, or 1.9 and 2.3 times other published values, which we took up only after seeing those misses. No measurement tests the barrier or the field."}, "notes": ["The polarisation is the change from the reference, a non-polar structure halfway to the reversed crystal, on the one branch that the Berry phase follows over 6 points of a path from there to the crystal, which are interpolated and not relaxed. It is the charge that this route carries, and one that moves other atoms, or turns whole molecules, can give another size or the opposite sign.", "The reference was relaxed with its symmetry held, and is given with its own axes, origin and order of sites.", "The ideal field comes from the path's steepest slope of the energy against the polarisation, with the whole crystal turning over at once. Real crystals switch at far lower fields, by moving the walls between domains, if they don't break down first.", "The remaining notes are on the crystal's structure and ground state.", "The gap in r²SCAN is typically 20 to 30% too narrow, by our tests."], "caution": "Some of these results are doubtful; see the notes after them.", "structure": {"cell": {"a": 5.287, "b": 5.073, "c": 5.098}, "sites": [["Zr", "4a", 0.0306, 0.2335, 0], ["O", "4a", 0.1341, 0.4322, 0.3584], ["O", "4a", 0.2294, 0.9636, 0.7512]], "relaxed_in": "r²SCAN", "starting_structure": "a calculated one from the Materials Project"}, "values": {"spontaneous_polarisation_μC_per_cm2": 51.5, "switching_barrier_upper_bound_meV_per_atom": 19.4, "polar_well_depth_upper_bound_meV_per_atom": 9.9, "ideal_switching_field_upper_bound_MV_per_cm": 18.8, "its_components_along_the_axes_μC_per_cm2": {"c": -51.5}, "quanta_between_branches_μC_per_cm2": {"c": 59.7}, "shifts_along_the_polarisation_Å": {"Zr": 0.28, "O1": -0.27, "O2": 0.27}, "reference_band_gap_eV": 4.6, "reference_energy_above_the_crystal_meV_per_atom": 9.9, "reference_structure": {"space_group": "P4_2/nmc", "origin_choice": 2, "cell": {"a": 3.601, "c": 5.228}, "sites": [["Zr", "2a", 0.75, 0.25, 0.75], ["O", "4d", 0.25, 0.25, 0.0532]]}}, "ground_state": {"method": "r²SCAN", "program": "dft", "energy_above_hull_meV_per_atom": 17, "magnetic_order": "none"}, "notes_on_the_results": {"notes": ["The shifts of the crystal's sites run from the reference to the crystal, and are measured from the mean of the O atoms. The largest shift in any direction is 0.55 Å, of O.", "The path has a hump, 50% of the way from the crystal to the reference. It may be far smaller or absent on a better path, and another route could be easier. Without the hump, the barrier would be the reference's own height.", "The path has a gap at every point that was calculated.", "Of six possible references that were found, DFT was given only the two that a learned potential, PET-OMat, chose after relaxing each itself. No value here is the potential's.", "The remaining notes are on the crystal's structure and ground state.", "The crystal lies 17 meV per atom above another structure of this formula, a measured one (COD 2300296) in space group P2_1/c."]}, "run_times": {"this_property": ["The learned potential PET-OMat, screening of polarisation-switching paths (12 atoms, 6 paths): 21 s on 4 vCPUs (Intel Xeon).", "r²SCAN relaxation, 3 runs (12 atoms): from 36 s (96 k-points, 4 steps) to 59 s (72 k-points, 7 steps) on 4 vCPUs, summing to 2.2 min.", "r²SCAN relaxation (12 atoms, 250 k-points, 2 steps): 10 s on 16 vCPUs (AMD EPYC).", "r²SCAN single point, 2 runs: 2 s (6 atoms, 500 k-points) and 5 s (12 atoms, 250 k-points) on 4 vCPUs (AMD EPYC).", "r²SCAN single point with band energies, 2 runs (6 atoms, 150 k-points): 2 s (bands at 10 k-points) and 3 s (bands at 98 k-points) on 4 vCPUs (AMD EPYC).", "r²SCAN single point with Berry-phase polarisation, 6 runs (12 atoms, 5×5×5 k-mesh): 10 to 26 s each on 4 vCPUs (AMD EPYC), summing to 92 s.", "Together these used 20 vCPU-minutes."]}}